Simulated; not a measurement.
{"formula": "KSnAsS5", "space_group": "Pbam", "property": "effective masses", "method": {"name": "r²SCAN+rVV10 without spin–orbit coupling or phonons, as the bare bands' conductivity masses, averaged over each edge's carriers at 300 K", "program": "The DFT code and BoltzTraP2 26.3.1", "known_error": "In our tests against HSE06 with spin–orbit coupling, r²SCAN's mean masses were 8% off for the electrons of 12 semiconductors and 13% off for the holes of nine, which were mostly too light."}, "notes": ["A carrier's mass is the harmonic mean over directions.", "The distance to the next band is the least at one k-point, among the states within 0.1 eV of the edge.", "Coordinates of k are in the reciprocal axes of the conventional cell.", "The remaining notes are on the crystal's structure and ground state.", "The gap in r²SCAN+rVV10 is typically 20 to 30% too narrow, by our tests."], "values": {"electron_mass_mₑ": 2.0, "electron_masses_by_direction_mₑ": {"along c": 1.2, "along a": 2.2, "along b": 5.3}, "electron_density_of_states_mass_mₑ": 2.9, "effective_density_of_conduction_states_at_300_K_per_cm3": 1.3e+20, "conduction_bottom_at": "zone-boundary point k = (0.5, 0, 0)", "distance_to_the_next_conduction_band_eV": 0.0, "hole_mass_mₑ": 2.6, "hole_masses_by_direction_mₑ": {"along c": 1.1, "along a": 8.6, "along b": 9.1}, "hole_density_of_states_mass_mₑ": 3.7, "effective_density_of_valence_states_at_300_K_per_cm3": 1.8e+20, "valence_top_at": "Γ", "distance_to_the_next_valence_band_eV": 0.0}, "structure": {"cell": {"a": 8.121, "b": 13.799, "c": 7.44}, "sites": [["K", "4g", 0.1079, 0.339, 0], ["Sn", "4e", 0, 0, 0.233], ["As", "4h", 0.2006, 0.7744, 0.5], ["S", "4g", 0.212, 0.0397, 0], ["S", "4h", 0.1288, 0.4083, 0.5], ["S", "4h", 0.2164, 0.0238, 0.5], ["S", "8i", 0.049, 0.816, 0.263]], "relaxed_in": "r²SCAN+rVV10", "starting_structure": "a measured one from the Crystallography Open Database"}, "ground_state": {"method": "r²SCAN+rVV10", "program": "dft", "energy_above_hull_meV_per_atom": 1, "magnetic_order": "none"}, "notes_on_the_results": {"notes": ["Two bands meet at the conduction bottom, to within 5 meV."]}, "run_times": {"this_property": ["r²SCAN+rVV10 single point with band energies, 7 runs (32 atoms, 18 k-points): from 10 s (bands at 1 k-point) to 97 s (bands at 320 k-points) on 16 vCPUs (AMD EPYC), summing to 5.3 min.", "BoltzTraP2, band interpolation and Boltzmann transport (32 atoms, 13 bands, 376 irreducible k-points): 7 s on 4 vCPUs (AMD EPYC).", "Together these used 85 vCPU-minutes."]}}